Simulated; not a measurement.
{"material": "amorphous SiO₂/largely crystalline HfO₂ with an oxide layer of 50% B and 50% La", "family": "dipole layers between amorphous silica and largely crystalline hafnia", "design": {"dopant": "B", "codopant": "La", "share": 50}, "added_cations_1e14_per_cm2": {"B": 3.63, "La": 3.63}, "method": "Learned potentials made this structure. NEP89 quenched the two films, and PET-MAD relaxed them, and then, with every mass set to 25 u, melted the middle of the stack at 5000 K, held it at 3200 K for 4.5 ps, cooled it to 1400 K in 9 ps and then to 100 K, and relaxed it. r²SCAN at 500 eV (PAW, Γ point, dipole correction) then relaxed it for up to 12 steps, towards 0.12 eV/Å. Atoms tagged 0 stayed where the potentials put them, and those tagged 2 moved as one body. The undoped stacks' and crystalline oxides' values were calculated beforehand in the DFT code, with the same PAW files. A threshold shift is the vacuum step of a blank, which is the same stack with a layer of HfO₂, less this stack's.", "check_against_measurements": "This method missed its check: for six elements, differences between mean shifts were 0.32 V off, where 0.25 was allowed and predicting no change gives 0.44. That supports a large change's direction, and not its size. The other quantities are unchecked.", "limits": "There is no silicon channel, gate metal or fixed charge, and the layer was put at the interface by hand. The potentials have no explicit long-range electrostatics. PET-MAD's energies favour large dipoles more than r²SCAN's do, so it probably exaggerates differences between layers. The slab's free faces can set its gap. The melt's height is fixed by an assumed volume for each oxide, which the added thickness mostly repeats.", "note": "This is one small glass. Its step scatters from glass to glass by 0.6 to 1.2 V, depending on the layer, so only the mean of many is a prediction. A state's shares are as the DFT code divides it among the atoms, and another division would give other shares.", "zero_of_the_shifts": "The blank only adds HfO₂ to HfO₂, which should shift nothing, yet its vacuum step lies 0.26 ± 0.05 V from that of the stack with no layer, for an unknown cause. So the zero of these shifts is unsure by about that much, and those from the blank were mostly more negative than the measured ones.", "threshold_shift_of_all_cells_V": {"mean": -0.439, "standard_error": 0.071, "cells": 127, "mean_from_the_stack_with_no_layer": -0.179}, "r2SCAN": {"vacuum_step_hafnia_less_silica_eV": -1.611, "slab_gap_eV": 4.35, "highest_filled_state_shares": {"O": 0.92, "Si": 0.0, "Hf": 0.01, "B": 0.01, "La": 0.06}, "lowest_empty_state_shares": {"O": 0.38, "Si": 0.0, "Hf": 0.59, "B": 0.0, "La": 0.03}, "threshold_shift_V": 0.242, "largest_force_left_eV_per_angstrom": 0.104, "dopants": {"B": {"effective_coordination_number": 3.41, "oxygen_bond_angstrom": 1.43, "share_of_its_oxygens_on_Si": 0.21, "share_of_its_oxygens_on_Hf": 0.64}, "La": {"effective_coordination_number": 5.31, "oxygen_bond_angstrom": 2.444, "share_of_its_oxygens_on_Si": 0.32, "share_of_its_oxygens_on_Hf": 0.74}}, "Si_O_Si_bridges": 42, "oxygens_on_one_Si": 12, "O_O_bonds": 0}, "structure_from_the_learned_potentials": {"cell_angstrom": [10.5, 10.5, 29.0], "elements": "O O Si O O O O Si Si O O Si O O O Si O O Si Si Si O O Si O O O Si O O Si Si O O O O O Si Si O O O Si Si O O Si O O Si O O O O O O O O O Si O Si Si O O O O Si Si O O Si Hf O O O Hf Hf O O O Hf O Hf O Hf Hf O O Hf Hf O O O O Hf O O O O Hf Hf O Hf Hf O O O O O O O O O Hf Hf Hf Hf O O O O O Hf O O Hf O O O O Hf O O O Hf Hf O O O Hf O O O O O O O B La La O O O O La O B O La O B B O", "tags": "10001011101011000110110111110011001110110101000100010101111001010000100011221212111121222222212221121212211211221112122212211111111212221122122111111111111111111111", "positions_angstrom": [[0.009, 6.586, 14.727], [0.514, 7.755, 7.965], [7.578, 5.099, 6.004], [5.448, 2.96, 7.358], [0.693, 1.707, 12.26], [6.96, 9.418, 5.787], [1.001, 0.122, 14.245], [9.653, 5.311, 14.117], [2.719, 0.487, 9.447], [1.35, 4.02, 5.419], [0.994, 9.564, 11.87], [0.034, 3.964, 6.404], [1.416, 1.432, 9.754], [4.596, 6.599, 15.742], [3.249, 5.728, 5.65], [6.077, 6.374, 8.258], [7.47, 6.648, 5.43], [10.095, 6.104, 9.932], [1.329, 2.469, 10.999], [3.808, 7.034, 6.414], [6.706, 2.82, 11.136], [9.241, 0.048, 12.849], [5.039, 7.69, 5.585], [7.817, 0.474, 12.194], [1.544, 5.836, 11.772], [9.753, 9.24, 15.695], [7.353, 2.371, 9.692], [5.776, 5.792, 11.25], [6.71, 7.757, 7.691], [0.316, 5.029, 7.595], [7.852, 0.872, 9.208], [2.569, 9.149, 11.714], [4.504, 6.445, 7.788], [2.979, 3.756, 7.491], [7.636, 2.11, 12.266], [3.259, 10.402, 10.881], [1.675, 9.688, 16.513], [4.164, 3.02, 8.315], [0.109, 5.252, 11.237], [3.188, 8.723, 13.135], [4.05, 3.232, 5.167], [2.076, 5.963, 9.229], [5.555, 2.891, 5.752], [0.333, 0.227, 12.776], [9.461, 0.794, 8.598], [3.743, 1.508, 8.723], [9.966, 0.881, 7.068], [7.841, 0.024, 10.598], [0.534, 10.145, 6.756], [2.902, 4.169, 5.9], [2.411, 9.718, 8.495], [6.209, 6.408, 9.828], [6.595, 4.036, 5.24], [6.606, 4.397, 11.348], [0.008, 2.388, 6.792], [6.633, 10.317, 13.008], [6.247, 6.67, 12.468], [4.116, 5.744, 11.231], [2.752, 7.923, 10.691], [0.559, 6.25, 8.606], [9.084, 4.483, 5.838], [0.396, 10.354, 15.727], [1.488, 8.949, 7.409], [4.401, 3.736, 9.727], [8.576, 0.774, 6.258], [6.12, 1.372, 5.577], [6.996, 5.216, 7.539], [7.029, 0.372, 6.513], [2.694, 6.32, 10.701], [2.605, 8.134, 6.524], [6.599, 0.377, 8.137], [6.583, 7.89, 6.066], [1.9, 9.036, 18.476], [2.98, 9.07, 20.211], [6.521, 5.556, 23.825], [1.602, 0.308, 22.019], [9.182, 3.902, 19.341], [2.713, 9.055, 22.301], [0.649, 3.424, 18.578], [9.379, 3.807, 21.82], [8.145, 0.357, 18.002], [4.737, 3.601, 19.808], [8.857, 7.074, 17.662], [2.031, 1.885, 18.649], [4.079, 2.058, 23.789], [5.487, 7.985, 16.83], [0.127, 0.305, 23.406], [4.132, 0.309, 21.825], [9.328, 2.058, 23.78], [2.716, 2.058, 22.31], [7.963, 5.556, 22.297], [9.326, 5.561, 23.776], [6.523, 9.051, 23.825], [0.699, 0.523, 18.998], [1.27, 2.056, 23.833], [5.378, 0.302, 23.41], [4.13, 3.805, 21.826], [10.466, 5.601, 19.583], [10.395, 1.287, 16.294], [6.849, 3.804, 22.018], [9.249, 7.329, 19.579], [5.376, 7.303, 23.403], [2.927, 5.78, 20.064], [5.377, 3.804, 23.411], [7.965, 2.055, 22.303], [7.917, 5.555, 19.925], [5.523, 5.491, 20.278], [1.6, 3.806, 22.02], [4.385, 9.19, 15.574], [7.035, 8.142, 15.539], [9.377, 7.305, 21.814], [6.849, 0.304, 22.016], [2.025, 4.663, 16.504], [8.988, 3.771, 17.329], [0.234, 3.209, 16.376], [0.124, 3.806, 23.409], [8.879, 7.482, 15.794], [2.713, 5.558, 22.303], [1.269, 5.558, 23.827], [9.381, 0.31, 21.818], [2.296, 2.343, 16.625], [4.127, 7.303, 21.819], [6.522, 2.052, 23.829], [4.71, 0.108, 19.785], [8.678, 2.098, 20.057], [6.178, 6.754, 18.456], [9.283, 0.15, 19.603], [5.856, 10.2, 17.7], [3.33, 0.34, 18.252], [5.64, 1.874, 19.741], [1.505, 7.136, 17.653], [0.124, 7.305, 23.401], [8.238, 9.013, 20.194], [1.596, 7.306, 22.009], [4.08, 9.054, 23.776], [7.963, 9.055, 22.295], [1.709, 5.385, 18.562], [3.078, 2.156, 20.261], [6.847, 7.305, 22.008], [1.271, 9.053, 23.825], [4.577, 7.346, 19.829], [9.328, 9.056, 23.771], [4.078, 5.558, 23.781], [8.224, 5.576, 14.894], [5.16, 2.301, 11.419], [5.626, 8.963, 20.175], [0.13, 8.717, 19.374], [3.356, 3.793, 18.267], [3.114, 3.647, 16.72], [2.487, 7.407, 15.371], [4.312, 0.848, 16.112], [2.854, 2.913, 11.368], [0.37, 3.732, 10.711], [10.248, 3.889, 14.62], [4.334, 3.489, 16.045], [6.673, 3.994, 16.204], [6.406, 4.285, 18.504], [6.934, 0.58, 17.435], [6.609, 1.636, 16.578], [5.569, 8.467, 13.507], [9.591, 5.317, 12.49], [4.118, 2.974, 10.866], [6.53, 5.55, 19.234], [3.812, 8.044, 18.067]]}, "structure_after_r2SCAN": {"cell_angstrom": [10.5, 10.5, 29.0], "elements": "O O Si O O O O Si Si O O Si O O O Si O O Si Si Si O O Si O O O Si O O Si Si O O O O O Si Si O O O Si Si O O Si O O Si O O O O O O O O O Si O Si Si O O O O Si Si O O Si Hf O O O Hf Hf O O O Hf O Hf O Hf Hf O O Hf Hf O O O O Hf O O O O Hf Hf O Hf Hf O O O O O O O O O Hf Hf Hf Hf O O O O O Hf O O Hf O O O O Hf O O O Hf Hf O O O Hf O O O O O O O B La La O O O O La O B O La O B B O", "tags": "10001011101011000110110111110011001110110101000100010101111001010000100011221212111121222222212221121212211211221112122212211111111212221122122111111111111111111111", "positions_angstrom": [[0.056, 7.114, 14.691], [0.514, 7.755, 7.965], [7.578, 5.099, 6.004], [5.448, 2.96, 7.358], [0.761, 1.657, 12.286], [6.96, 9.418, 5.787], [0.985, 0.027, 14.238], [9.74, 5.784, 14.138], [2.707, 0.504, 9.443], [1.35, 4.02, 5.419], [1.06, 9.507, 11.852], [0.034, 3.964, 6.404], [1.421, 1.478, 9.766], [4.689, 7.129, 15.773], [3.249, 5.728, 5.65], [6.077, 6.374, 8.258], [7.47, 6.648, 5.43], [10.108, 6.104, 9.93], [1.344, 2.492, 11.043], [3.808, 7.034, 6.414], [6.738, 2.802, 11.118], [9.283, -0.023, 12.782], [5.039, 7.69, 5.585], [7.866, 0.422, 12.127], [1.59, 5.9, 11.753], [9.756, 9.689, 16.015], [7.348, 2.361, 9.657], [5.794, 5.771, 11.247], [6.71, 7.757, 7.691], [0.316, 5.029, 7.595], [7.857, 0.863, 9.184], [2.651, 9.155, 11.699], [4.504, 6.445, 7.788], [2.979, 3.756, 7.491], [7.706, 2.06, 12.188], [3.276, 10.434, 10.869], [1.757, 10.194, 16.582], [4.164, 3.02, 8.315], [0.132, 5.335, 11.279], [3.272, 8.779, 13.139], [4.05, 3.232, 5.167], [2.088, 5.99, 9.216], [5.555, 2.891, 5.752], [0.373, 0.165, 12.746], [9.461, 0.794, 8.598], [3.743, 1.508, 8.723], [9.966, 0.881, 7.068], [7.874, -0.016, 10.541], [0.534, 10.145, 6.756], [2.902, 4.169, 5.9], [2.411, 9.718, 8.495], [6.23, 6.386, 9.826], [6.595, 4.036, 5.24], [6.641, 4.379, 11.359], [0.008, 2.388, 6.792], [6.678, 10.261, 12.922], [6.199, 6.647, 12.49], [4.138, 5.69, 11.197], [2.897, 7.932, 10.686], [0.559, 6.25, 8.606], [9.084, 4.483, 5.838], [0.44, 10.728, 15.759], [1.488, 8.949, 7.409], [4.431, 3.708, 9.73], [8.576, 0.774, 6.258], [6.12, 1.372, 5.577], [6.996, 5.216, 7.539], [7.029, 0.372, 6.513], [2.744, 6.332, 10.676], [2.605, 8.134, 6.524], [6.599, 0.377, 8.137], [6.583, 7.89, 6.066], [1.932, 9.547, 18.537], [3.017, 9.584, 20.272], [6.571, 6.063, 23.889], [1.652, 0.815, 22.083], [9.208, 4.405, 19.36], [2.763, 9.562, 22.365], [0.677, 3.904, 18.64], [9.429, 4.314, 21.884], [8.192, 0.91, 18.055], [4.796, 4.097, 19.886], [8.918, 7.45, 17.74], [2.098, 2.388, 18.712], [4.129, 2.565, 23.853], [5.533, 8.539, 16.918], [0.177, 0.812, 23.47], [4.182, 0.816, 21.889], [9.378, 2.565, 23.844], [2.766, 2.565, 22.374], [8.013, 6.063, 22.361], [9.376, 6.068, 23.84], [6.573, 9.558, 23.889], [0.73, 1.036, 18.978], [1.32, 2.563, 23.897], [5.428, 0.81, 23.474], [4.18, 4.312, 21.89], [10.498, 6.09, 19.653], [10.518, 1.755, 16.075], [6.899, 4.311, 22.082], [9.293, 7.831, 19.645], [5.426, 7.81, 23.467], [2.954, 6.297, 20.128], [5.427, 4.311, 23.475], [8.015, 2.562, 22.367], [7.95, 6.076, 20.012], [5.562, 5.999, 20.36], [1.65, 4.313, 22.084], [4.457, 9.69, 15.585], [7.103, 8.532, 15.651], [9.427, 7.812, 21.878], [6.899, 0.812, 22.08], [2.084, 5.173, 16.592], [9.04, 4.228, 17.351], [0.302, 3.661, 16.418], [0.174, 4.313, 23.472], [8.945, 7.91, 15.889], [2.763, 6.065, 22.367], [1.319, 6.066, 23.891], [9.431, 0.817, 21.882], [2.357, 2.853, 16.703], [4.177, 7.81, 21.883], [6.572, 2.559, 23.893], [4.749, 0.607, 19.859], [8.745, 2.611, 20.125], [6.214, 7.246, 18.515], [9.33, 0.66, 19.651], [5.923, 10.685, 17.725], [3.394, 0.847, 18.314], [5.7, 2.371, 19.827], [1.525, 7.637, 17.741], [0.174, 7.812, 23.464], [8.282, 9.525, 20.248], [1.646, 7.813, 22.072], [4.129, 9.561, 23.84], [8.013, 9.562, 22.359], [1.735, 5.883, 18.633], [3.137, 2.65, 20.332], [6.897, 7.812, 22.072], [1.321, 9.56, 23.889], [4.6, 7.835, 19.885], [9.378, 9.564, 23.835], [4.128, 6.066, 23.845], [8.316, 6.021, 14.929], [5.185, 2.309, 11.452], [5.652, 9.455, 20.227], [0.158, 9.234, 19.44], [3.408, 4.285, 18.352], [3.165, 4.16, 16.801], [2.521, 7.907, 15.432], [4.348, 1.337, 16.117], [2.879, 2.933, 11.386], [0.362, 3.767, 10.872], [10.434, 4.427, 14.688], [4.38, 4.015, 16.126], [6.693, 4.536, 16.301], [6.484, 4.78, 18.618], [6.978, 1.102, 17.48], [6.629, 2.15, 16.632], [5.645, 8.454, 13.623], [9.63, 5.624, 12.519], [4.142, 2.971, 10.879], [6.58, 6.062, 19.33], [3.842, 8.543, 18.118]]}, "run_times": ["melt and quench of 2 cells with the learned potential PET-MAD, 64 runs (164 atoms): 2,577 to 6,967 s each on 4 vCPUs (AMD EPYC, Intel Xeon).", "r²SCAN relaxation, 128 runs (164 atoms): 108 to 1,309 s each on 16 vCPUs (AMD EPYC, Intel Xeon).", "HSE06 single point, 4 runs (164 atoms): 462 to 639 s each on 16 vCPUs (AMD EPYC)."]}